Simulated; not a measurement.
{"formula": "C9H9N3O5", "space_group": "P-1", "property": "band gap", "method": {"name": "HSE06, without phonons or spin–orbit coupling, but for the values that name the coupling", "program": "dft", "known_error": ""}, "notes": ["Coordinates of k are in the reciprocal axes of the conventional cell."], "values": {"band_gap_eV": 3.24, "gap_type": "direct", "valence_top_at": "zone-boundary point k = (0.5, −0.5, 0)", "conduction_bottom_at": "zone-boundary point k = (0.5, −0.5, 0)", "least_direct_gap_eV": 3.24, "band_gap_with_spin_orbit_eV": 3.24}, "structure": {"cell": {"a": 4.745, "b": 9.993, "c": 10.656, "alpha": 103.88, "beta": 97.66, "gamma": 93.01}, "sites": [["C", "2i", 0.0081, 0.4353, 0.3138], ["C", "2i", 0.0436, 0.2827, 0.3023], ["C", "2i", 0.0539, 0.8606, 0.3492], ["C", "2i", 0.0969, 0.1745, 0.8851], ["C", "2i", 0.0834, 0.8882, 0.2295], ["C", "2i", 0.1705, 0.2319, 0.6451], ["C", "2i", 0.2332, 0.2621, 0.52], ["C", "2i", 0.3146, 0.2677, 0.8756], ["C", "2i", 0.3573, 0.2966, 0.7585], ["H", "2i", 0.0197, 0.4591, 0.2198], ["H", "2i", 0.0715, 0.1515, 0.9772], ["H", "2i", 0.1188, 0.7821, 0.7736], ["H", "2i", 0.1886, 0.7596, 0.5533], ["H", "2i", 0.2005, 0.5402, 0.6586], ["H", "2i", 0.1749, 0.4994, 0.3875], ["H", "2i", 0.2027, 0.9127, 0.4353], ["H", "2i", 0.2541, 0.2582, 0.2786], ["H", "2i", 0.4683, 0.631, 0.2456], ["O", "2i", 0.2734, 0.5982, 0.0173], ["O", "2i", 0.3365, 0.0122, 0.1176], ["O", "2i", 0.4416, 0.3279, 0.0994], ["O", "2i", 0.4816, 0.2987, 0.5113], ["O", "2i", 0.4916, 0.0324, 0.3225], ["N", "2i", 0.013, 0.2454, 0.4241], ["N", "2i", 0.3201, 0.9853, 0.2228], ["N", "2i", 0.5085, 0.3376, 0.995]], "relaxed_in": "r²SCAN+rVV10", "starting_structure": "a measured one from the Crystallography Open Database"}, "ground_state": {"method": "r²SCAN+rVV10", "program": "dft", "energy_above_hull_meV_per_atom": 439, "band_gap_eV": 2.19, "magnetic_order": "none"}, "notes_on_the_results": {"notes": ["The conduction bands are as low at the zone-boundary point k = (0.5, 0, 0), to within 0.01 eV.", "Spin–orbit coupling doesn't change the gap in r²SCAN on this structure, and so is taken not to change HSE06's.", "The remaining notes are on the crystal's structure and ground state.", "Its volume ends 9% smaller than in the measured structure from which it began. The calculation leaves out thermal and zero-point expansion."]}, "run_times": {"this_property": ["HSE06 single point with band energies (52 atoms, 20 k-points, bands at 8 k-points): 35 s on 32 vCPUs (Intel Xeon).", "r²SCAN single point, 2 runs (52 atoms): 9 s (20 k-points) and 43 s (90 k-points) on 16 vCPUs (Intel Xeon).", "r²SCAN single point with band energies, 2 runs (52 atoms, 20 k-points): 15 s (bands at 36 k-points) and 23 s (bands at 92 k-points) on 16 vCPUs (Intel Xeon).", "r²SCAN+SOC single point with band energies (52 atoms, 20 k-points, with a search for the band edges over many further k-points): 32 s on 16 vCPUs (Intel Xeon).", "Together these used 51 vCPU-minutes.", "Of these, the runs added for a study of the band edges with spin–orbit coupling (methods run: r²SCAN, r²SCAN+SOC) used 33 vCPU-minutes.", "A calculation may also rest on runs that weren't added for it."]}}